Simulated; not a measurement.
{"formula": "KTl(BH4)2", "space_group": "R-3m", "property": "effective masses", "method": {"name": "r²SCAN without spin–orbit coupling or phonons, as the bare bands' conductivity masses, averaged over each edge's carriers at 300 K", "program": "The DFT code and BoltzTraP2 26.3.1", "known_error": "Without spin–orbit coupling, masses in compounds of Tl, Pb, Bi, Po or At can be far off, and in our tests on two lead chalcogenides were about four times the measured ones or more."}, "notes": ["A carrier's mass is the harmonic mean over directions.", "The distance to the next band is the least at one k-point, among the states within 0.1 eV of the edge.", "Spin–orbit coupling on its heavy atoms can change the masses markedly.", "Coordinates of k are in the reciprocal axes of the conventional cell.", "The remaining notes are on the crystal's structure and ground state.", "The gap in r²SCAN is typically 20 to 30% too narrow, by our tests.", "With spin–orbit coupling a gap in r²SCAN is usually too narrow, so it needn't be nearer the real one than the gap without."], "structure": {"cell": {"a": 4.803, "c": 22.448}, "sites": [["K", "3a", 0, 0, 0], ["Tl", "3b", 0, 0, 0.5], ["B", "6c", 0, 0, 0.2541], ["H", "6c", 0, 0, 0.3087], ["H", "18h", 0.1386, 0.8614, 0.7645]], "relaxed_in": "r²SCAN", "starting_structure": "a calculated one, made by putting other elements into a structure from the Materials Project or the Crystallography Open Database and relaxing it with the learned potential PET-OMat"}, "values": {"electron_mass_mₑ": 0.87, "electron_masses_by_direction_mₑ": {"in the ab plane": 1.0, "along c": 0.68}, "electron_density_of_states_mass_mₑ": 2.1, "effective_density_of_conduction_states_at_300_K_per_cm3": 7.9e+19, "conduction_bottom_at": "zone-boundary point k = (0, 0.5, 1)", "distance_to_the_next_conduction_band_eV": 0.9, "hole_mass_mₑ": 1.0, "hole_masses_by_direction_mₑ": {"in the ab plane": 1.2, "along c": 0.79}, "hole_density_of_states_mass_mₑ": 0.97, "effective_density_of_valence_states_at_300_K_per_cm3": 2.4e+19, "valence_top_at": "zone-boundary point k = (0, 0, 1.5)", "distance_to_the_next_valence_band_eV": 0.95}, "ground_state": {"method": "r²SCAN", "program": "dft", "energy_above_hull_meV_per_atom": 3, "magnetic_order": "none"}, "run_times": {"this_property": ["r²SCAN single point with band energies (12 atoms, 64 k-points, bands at 48 k-points): 7 s on 4 vCPUs (Intel Xeon).", "r²SCAN single point with band energies, 4 runs (12 atoms, 64 k-points): from 6 s (bands at 320 k-points) to 12 s (bands at 256 k-points) on 16 vCPUs (Intel Xeon), summing to 36 s.", "BoltzTraP2, band interpolation and Boltzmann transport (12 atoms, 2 bands, 517 irreducible k-points): 7 s on 4 vCPUs (AMD EPYC).", "Together these used 11 vCPU-minutes."]}}